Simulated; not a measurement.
{"series": "Loss of X from SiCl3X as a radical, in the gas", "what_changes": "the ligand X", "about": "These values are gathered from the members' own records, and the series may have further members that aren't given here. A pair of members is compared in the methods that have both. The methods disagree on it if two put it in opposite orders, each by more than any stated margin, and it's otherwise too close to tell if one is within that margin. Signs are counted likewise. A percentage is null where the mean size is within the margin. Agreement between methods doesn't show that they're right.", "quantities": [{"quantity": "the reaction's enthalpy at 298 K, in kJ/mol", "methods_and_checks": ["Single points, in Gaussian bases, on PBE0-D3(BJ) structures, with shared vibrational and spin–orbit terms. CCSD(T) is in a triple-zeta basis, with MP2's correction to quadruple zeta. A member may never have been made. The check that follows covers only the members that are marked as within it. On 36 measured main-group bond enthalpies (nearly all to H, halogens or alkyls, and none of them to Ga or In), ωB97M-V is off by a mean of 10 kJ/mol (3.1%), and passes the marks that were set beforehand."], "members": [{"member": "SiCpCl3 (X = Cp)", "ωB97M-V": 320.4, "PBE0-D3(BJ)": 302.1, "r²SCAN-D4": 285.3, "ωB97M(2)": 326.2, "CCSD(T)": 321.0}, {"member": "Si(allyl)Cl3 (X = allyl, allyl)", "note": "The DFT code warned of allyl in CCSD(T) (reference not lowest), so that method's value is less sure.", "ωB97M-V": 328.2, "PBE0-D3(BJ)": 304.0, "r²SCAN-D4": 282.4, "ωB97M(2)": 331.8, "CCSD(T)": 324.5}, {"member": "SiHCl3 (X = H)", "note": "It's within the check.", "ωB97M-V": 387.9, "PBE0-D3(BJ)": 363.9, "r²SCAN-D4": 363.4, "ωB97M(2)": 388.3, "CCSD(T)": 388.1}, {"member": "SiMeCl3 (X = Me)", "note": "It's within the check.", "ωB97M-V": 400.9, "PBE0-D3(BJ)": 379.8, "r²SCAN-D4": 361.5, "ωB97M(2)": 401.5, "CCSD(T)": 392.8}, {"member": "SiEtCl3 (X = Et)", "note": "It's within the check.", "ωB97M-V": 385.1, "PBE0-D3(BJ)": 362.2, "r²SCAN-D4": 343.0, "ωB97M(2)": 387.7, "CCSD(T)": 380.5}, {"member": "Si(nPr)Cl3 (X = nPr, propyl)", "note": "It's within the check.", "ωB97M-V": 387.6, "PBE0-D3(BJ)": 364.8, "r²SCAN-D4": 345.7, "ωB97M(2)": 390.4, "CCSD(T)": 383.4}, {"member": "Si(iPr)Cl3 (X = iPr, isopropyl)", "note": "It's within the check.", "ωB97M-V": 372.5, "PBE0-D3(BJ)": 347.0, "r²SCAN-D4": 327.3, "ωB97M(2)": 376.7, "CCSD(T)": 370.6}, {"member": "Si(nBu)Cl3 (X = nBu, butyl)", "note": "It's within the check.", "ωB97M-V": 388.2, "PBE0-D3(BJ)": 365.4, "r²SCAN-D4": 346.2, "ωB97M(2)": 391.1, "CCSD(T)": 384.1}, {"member": "Si(iBu)Cl3 (X = iBu, isobutyl)", "note": "It's within the check.", "ωB97M-V": 387.5, "PBE0-D3(BJ)": 364.1, "r²SCAN-D4": 344.6, "ωB97M(2)": 389.2, "CCSD(T)": 382.0}, {"member": "Si(tBu)Cl3 (X = tBu, tert-butyl)", "note": "It's within the check.", "ωB97M-V": 365.0, "PBE0-D3(BJ)": 335.7, "r²SCAN-D4": 315.9, "ωB97M(2)": 370.2, "CCSD(T)": 364.4}, {"member": "Si(CH2tBu)Cl3 (X = CH2tBu, neopentyl)", "note": "It's within the check.", "ωB97M-V": 384.9, "PBE0-D3(BJ)": 361.1, "r²SCAN-D4": 340.8, "ωB97M(2)": 385.8, "CCSD(T)": 378.3}, {"member": "Si(CH2SiMe3)Cl3 (X = CH2SiMe3, trimethylsilylmethyl)", "note": "It's within the check.", "ωB97M-V": 404.9, "PBE0-D3(BJ)": 383.8, "r²SCAN-D4": 363.2, "ωB97M(2)": 405.7, "CCSD(T)": 397.4}, {"member": "Si(CH2Ph)Cl3 (X = CH2Ph, benzyl)", "note": "It's within the check.", "ωB97M-V": 344.4, "PBE0-D3(BJ)": 320.9, "r²SCAN-D4": 300.1, "ωB97M(2)": 348.0, "CCSD(T)": 339.8}, {"member": "Si(CF3)Cl3 (X = CF3, trifluoromethyl)", "note": "It's within the check.", "ωB97M-V": 361.0, "PBE0-D3(BJ)": 326.9, "r²SCAN-D4": 319.2, "ωB97M(2)": 358.2, "CCSD(T)": 353.8}, {"member": "Si(vinyl)Cl3 (X = vinyl, vinyl)", "ωB97M-V": 425.3, "PBE0-D3(BJ)": 403.4, "r²SCAN-D4": 384.9, "ωB97M(2)": 428.2, "CCSD(T)": 420.8}, {"member": "SiPhCl3 (X = Ph)", "ωB97M-V": 434.5, "PBE0-D3(BJ)": 411.1, "r²SCAN-D4": 390.4, "ωB97M(2)": 438.0, "CCSD(T)": 429.8}, {"member": "Si(SiH3)Cl3 (X = SiH3, silyl)", "note": "It's within the check.", "ωB97M-V": 328.2, "PBE0-D3(BJ)": 312.6, "r²SCAN-D4": 296.7, "ωB97M(2)": 326.7, "CCSD(T)": 323.6}, {"member": "Si(SiMe3)Cl3 (X = SiMe3, trimethylsilyl)", "note": "It's within the check.", "ωB97M-V": 354.7, "PBE0-D3(BJ)": 335.6, "r²SCAN-D4": 318.8, "ωB97M(2)": 351.5, "CCSD(T)": 347.8}, {"member": "Si(SiCl3)Cl3 (X = SiCl3, trichlorosilyl)", "note": "It's within the check.", "ωB97M-V": 325.2, "PBE0-D3(BJ)": 307.9, "r²SCAN-D4": 290.7, "ωB97M(2)": 325.5, "CCSD(T)": 323.8}, {"member": "Si(GeH3)Cl3 (X = GeH3, germyl)", "note": "It's within the check.", "ωB97M-V": 307.6, "PBE0-D3(BJ)": 299.2, "r²SCAN-D4": 285.8, "ωB97M(2)": 313.4, "CCSD(T)": 311.3}, {"member": "SiFCl3 (X = F)", "note": "It's within the check.", "ωB97M-V": 644.2, "PBE0-D3(BJ)": 614.3, "r²SCAN-D4": 624.3, "ωB97M(2)": 642.0, "CCSD(T)": 645.4}, {"member": "SiCl4 (X = Cl)", "note": "It's within the check.", "ωB97M-V": 462.3, "PBE0-D3(BJ)": 443.7, "r²SCAN-D4": 441.7, "ωB97M(2)": 458.3, "CCSD(T)": 452.2}, {"member": "SiCl3Br (X = Br)", "note": "It's within the check.", "ωB97M-V": 379.0, "PBE0-D3(BJ)": 371.3, "r²SCAN-D4": 368.6, "ωB97M(2)": 385.8, "CCSD(T)": 381.8}, {"member": "SiCl3I (X = I)", "note": "It's within the check.", "ωB97M-V": 294.8, "PBE0-D3(BJ)": 292.5, "r²SCAN-D4": 283.7, "ωB97M(2)": 304.4, "CCSD(T)": 300.1}, {"member": "SiCl3(NCO) (X = NCO, isocyanato)", "ωB97M-V": 496.1, "PBE0-D3(BJ)": 479.7, "r²SCAN-D4": 469.4, "ωB97M(2)": 500.9, "CCSD(T)": 493.8}, {"member": "SiCl3(NH2) (X = NH2, amido)", "ωB97M-V": 464.3, "PBE0-D3(BJ)": 439.2, "r²SCAN-D4": 427.8, "ωB97M(2)": 465.3, "CCSD(T)": 457.7}, {"member": "SiCl3(NHMe) (X = NHMe, methylamido)", "ωB97M-V": 437.8, "PBE0-D3(BJ)": 411.6, "r²SCAN-D4": 397.5, "ωB97M(2)": 441.0, "CCSD(T)": 435.9}, {"member": "SiCl3(NHEt) (X = NHEt, ethylamido)", "ωB97M-V": 439.3, "PBE0-D3(BJ)": 413.5, "r²SCAN-D4": 399.1, "ωB97M(2)": 442.8, "CCSD(T)": 438.2}, {"member": "SiCl3(NHiPr) (X = NHiPr, isopropylamido)", "ωB97M-V": 445.4, "PBE0-D3(BJ)": 419.6, "r²SCAN-D4": 405.2, "ωB97M(2)": 448.5, "CCSD(T)": 443.3}, {"member": "SiCl3(NHtBu) (X = NHtBu, tert-butylamido)", "ωB97M-V": 443.1, "PBE0-D3(BJ)": 416.2, "r²SCAN-D4": 400.9, "ωB97M(2)": 445.1, "CCSD(T)": 439.2}, {"member": "SiCl3(NMe2) (X = NMe2, dimethylamido)", "ωB97M-V": 411.3, "PBE0-D3(BJ)": 384.5, "r²SCAN-D4": 367.9, "ωB97M(2)": 416.3, "CCSD(T)": 412.4}, {"member": "SiCl3(NEtMe) (X = NEtMe, ethylmethylamido)", "ωB97M-V": 409.9, "PBE0-D3(BJ)": 383.2, "r²SCAN-D4": 366.1, "ωB97M(2)": 414.6, "CCSD(T)": 411.3}, {"member": "SiCl3(NEt2) (X = NEt2, diethylamido)", "ωB97M-V": 410.2, "PBE0-D3(BJ)": 383.0, "r²SCAN-D4": 365.9, "ωB97M(2)": 414.8, "CCSD(T)": 411.7}, {"member": "SiCl3(NiPr2) (X = NiPr2, diisopropylamido)", "ωB97M-V": 406.7, "PBE0-D3(BJ)": 378.8, "r²SCAN-D4": 359.2, "ωB97M(2)": 408.4, "CCSD(T)": 403.8}, {"member": "SiCl3(NC4H8) (X = NC4H8, pyrrolidino)", "ωB97M-V": 411.6, "PBE0-D3(BJ)": 383.7, "r²SCAN-D4": 367.4, "ωB97M(2)": 416.7, "CCSD(T)": 412.2}, {"member": "SiCl3(NSi2H6) (X = NSi2H6, disilylamido)", "ωB97M-V": 488.7, "PBE0-D3(BJ)": 462.2, "r²SCAN-D4": 443.7, "ωB97M(2)": 493.6, "CCSD(T)": 490.4}, {"member": "SiCl3(hmds) (X = hmds, bis(trimethylsilyl)amido)", "ωB97M-V": 479.1, "PBE0-D3(BJ)": 451.6, "r²SCAN-D4": 429.9, "ωB97M(2)": 480.4, "CCSD(T)": 476.3}, {"member": "SiCl3(OH) (X = OH, hydroxo)", "ωB97M-V": 542.3, "PBE0-D3(BJ)": 514.9, "r²SCAN-D4": 514.5, "ωB97M(2)": 543.9, "CCSD(T)": 541.7}, {"member": "SiCl3(OMe) (X = OMe, methoxo)", "ωB97M-V": 488.2, "PBE0-D3(BJ)": 456.5, "r²SCAN-D4": 451.6, "ωB97M(2)": 493.9, "CCSD(T)": 496.0}, {"member": "SiCl3(OiPr) (X = OiPr, isopropoxo)", "ωB97M-V": 500.2, "PBE0-D3(BJ)": 468.5, "r²SCAN-D4": 462.8, "ωB97M(2)": 505.1, "CCSD(T)": 506.5}, {"member": "SiCl3(OtBu) (X = OtBu, tert-butoxo)", "ωB97M-V": 498.1, "PBE0-D3(BJ)": 466.1, "r²SCAN-D4": 459.4, "ωB97M(2)": 501.3, "CCSD(T)": 502.7}, {"member": "SiCl3(OCH2CF3) (X = OCH2CF3, 2,2,2-trifluoroethoxo)", "ωB97M-V": 487.8, "PBE0-D3(BJ)": 456.1, "r²SCAN-D4": 450.8, "ωB97M(2)": 493.3, "CCSD(T)": 495.8}, {"member": "SiCl3(OPh) (X = OPh, phenoxo)", "ωB97M-V": 414.5, "PBE0-D3(BJ)": 385.7, "r²SCAN-D4": 376.3, "ωB97M(2)": 418.0, "CCSD(T)": 415.5}, {"member": "SiCl3(OSiH3) (X = OSiH3, siloxo)", "ωB97M-V": 561.6, "PBE0-D3(BJ)": 532.0, "r²SCAN-D4": 525.5, "ωB97M(2)": 566.3, "CCSD(T)": 569.4}, {"member": "SiCl3(OSiMe3) (X = OSiMe3, trimethylsiloxo)", "ωB97M-V": 573.5, "PBE0-D3(BJ)": 543.9, "r²SCAN-D4": 535.7, "ωB97M(2)": 576.9, "CCSD(T)": 579.5}, {"member": "SiCl3(SH) (X = SH, sulfanyl)", "ωB97M-V": 378.7, "PBE0-D3(BJ)": 363.6, "r²SCAN-D4": 354.8, "ωB97M(2)": 377.8, "CCSD(T)": 370.8}, {"member": "SiCl3(StBu) (X = StBu, tert-butanethiolato)", "ωB97M-V": 368.6, "PBE0-D3(BJ)": 352.6, "r²SCAN-D4": 342.1, "ωB97M(2)": 368.6, "CCSD(T)": 362.7}, {"member": "SiCl3(O2CH) (X = O2CH, formato)", "note": "CCSD(T) is unsure for O2CH, whose T1 diagnostic is 0.050. The DFT code warned of O2CH in CCSD(T) (other roots, reference not lowest), so that method's value is less sure.", "ωB97M-V": 495.6, "PBE0-D3(BJ)": 452.2, "r²SCAN-D4": 431.7, "ωB97M(2)": 493.4, "CCSD(T)": 496.7}, {"member": "SiCl3(OAc) (X = OAc, acetato)", "note": "The DFT code warned of OAc in CCSD(T) (other roots, reference not lowest), so that method's value is less sure.", "ωB97M-V": 495.1, "PBE0-D3(BJ)": 452.6, "r²SCAN-D4": 434.7, "ωB97M(2)": 490.6, "CCSD(T)": 491.9}, {"member": "SiCl3(acac) (X = acac, acetylacetonato)", "ωB97M-V": 410.7, "PBE0-D3(BJ)": 387.6, "r²SCAN-D4": 382.2, "ωB97M(2)": 410.4, "CCSD(T)": 402.9}, {"member": "SiCl3(hfac) (X = hfac, hexafluoroacetylacetonato)", "ωB97M-V": 415.8, "PBE0-D3(BJ)": 386.8, "r²SCAN-D4": 379.6, "ωB97M(2)": 417.2, "CCSD(T)": 417.2}, {"member": "SiCl3(Me-amd) (X = Me-amd, N,N'-dimethylacetamidinato)", "note": "The DFT code warned of Me-amd in CCSD(T) (reference not lowest), so that method's value is less sure.", "ωB97M-V": 428.1, "PBE0-D3(BJ)": 406.7, "r²SCAN-D4": 386.0, "ωB97M(2)": 432.7, "CCSD(T)": 424.5}, {"member": "SiCl3(iPr-amd) (X = iPr-amd, N,N'-diisopropylacetamidinato)", "ωB97M-V": 424.1, "PBE0-D3(BJ)": 401.5, "r²SCAN-D4": 378.0, "ωB97M(2)": 425.8, "CCSD(T)": 418.6}, {"member": "SiCl3(dmae) (X = dmae, 2-dimethylaminoethoxo)", "ωB97M-V": 497.6, "PBE0-D3(BJ)": 454.1, "r²SCAN-D4": 434.6, "ωB97M(2)": 500.1, "CCSD(T)": 505.0}, {"member": "SiCl3(dmp) (X = dmp, 3-dimethylaminopropyl)", "ωB97M-V": 394.8, "PBE0-D3(BJ)": 369.4, "r²SCAN-D4": 349.2, "ωB97M(2)": 396.1, "CCSD(T)": 388.3}], "agreement": {"margin": 4.0, "all methods": {"on_each_member's_sign": {"agree": 55, "disagree": 0}, "on_each_pair's_order": {"agree": 1324, "disagree": 48, "too_close_to_tell": 113}}, "PBE0-D3(BJ) against ωB97M-V": {"on_each_member's_sign": {"agree": 55, "disagree": 0}, "on_each_pair's_order": {"agree": 1370, "disagree": 12, "too_close_to_tell": 103}, "mean_difference": -24.8, "mean_absolute_difference_as_percent_of_the_mean_size": 5.8, "mean_absolute_difference_in_changes_between_members_as_percent_of_their_mean_size": 10.4}, "r²SCAN-D4 against ωB97M-V": {"on_each_member's_sign": {"agree": 55, "disagree": 0}, "on_each_pair's_order": {"agree": 1351, "disagree": 33, "too_close_to_tell": 101}, "mean_difference": -38.5, "mean_absolute_difference_as_percent_of_the_mean_size": 9.1, "mean_absolute_difference_in_changes_between_members_as_percent_of_their_mean_size": 14.6}, "ωB97M(2) against ωB97M-V": {"on_each_member's_sign": {"agree": 55, "disagree": 0}, "on_each_pair's_order": {"agree": 1401, "disagree": 0, "too_close_to_tell": 84}, "mean_difference": 2.39, "mean_absolute_difference_as_percent_of_the_mean_size": 0.7, "mean_absolute_difference_in_changes_between_members_as_percent_of_their_mean_size": 4.1}, "CCSD(T) against ωB97M-V": {"on_each_member's_sign": {"agree": 55, "disagree": 0}, "on_each_pair's_order": {"agree": 1398, "disagree": 1, "too_close_to_tell": 86}, "mean_difference": -1.53, "mean_absolute_difference_as_percent_of_the_mean_size": 1.0, "mean_absolute_difference_in_changes_between_members_as_percent_of_their_mean_size": 6.9}}}, {"quantity": "the length of the bond that breaks, in Å", "methods_and_checks": ["Relaxed in PBE0-D3(BJ), in the DFT code. On 33 measured gas-phase bond lengths, PBE0-D3(BJ) is off by a mean of 0.009 Å (0.5%), and passes the marks that were set beforehand."], "members": [{"member": "SiHCl3 (X = H)", "PBE0-D3(BJ)": 1.468}, {"member": "SiMeCl3 (X = Me)", "PBE0-D3(BJ)": 1.84}, {"member": "SiEtCl3 (X = Et)", "PBE0-D3(BJ)": 1.848}, {"member": "Si(nPr)Cl3 (X = nPr, propyl)", "PBE0-D3(BJ)": 1.847}, {"member": "Si(iPr)Cl3 (X = iPr, isopropyl)", "PBE0-D3(BJ)": 1.86}, {"member": "Si(nBu)Cl3 (X = nBu, butyl)", "PBE0-D3(BJ)": 1.846}, {"member": "Si(iBu)Cl3 (X = iBu, isobutyl)", "PBE0-D3(BJ)": 1.853}, {"member": "Si(tBu)Cl3 (X = tBu, tert-butyl)", "PBE0-D3(BJ)": 1.873}, {"member": "Si(CH2tBu)Cl3 (X = CH2tBu, neopentyl)", "PBE0-D3(BJ)": 1.855}, {"member": "Si(CH2SiMe3)Cl3 (X = CH2SiMe3, trimethylsilylmethyl)", "PBE0-D3(BJ)": 1.83}, {"member": "Si(CH2Ph)Cl3 (X = CH2Ph, benzyl)", "PBE0-D3(BJ)": 1.859}, {"member": "Si(CF3)Cl3 (X = CF3, trifluoromethyl)", "PBE0-D3(BJ)": 1.93}, {"member": "Si(vinyl)Cl3 (X = vinyl, vinyl)", "PBE0-D3(BJ)": 1.835}, {"member": "SiPhCl3 (X = Ph)", "PBE0-D3(BJ)": 1.843}, {"member": "Si(SiH3)Cl3 (X = SiH3, silyl)", "PBE0-D3(BJ)": 2.33}, {"member": "Si(SiMe3)Cl3 (X = SiMe3, trimethylsilyl)", "PBE0-D3(BJ)": 2.339}, {"member": "Si(SiCl3)Cl3 (X = SiCl3, trichlorosilyl)", "PBE0-D3(BJ)": 2.329}, {"member": "Si(GeH3)Cl3 (X = GeH3, germyl)", "PBE0-D3(BJ)": 2.362}, {"member": "SiFCl3 (X = F)", "PBE0-D3(BJ)": 1.575}, {"member": "SiCl4 (X = Cl)", "PBE0-D3(BJ)": 2.022}, {"member": "SiCl3Br (X = Br)", "PBE0-D3(BJ)": 2.184}, {"member": "SiCl3I (X = I)", "PBE0-D3(BJ)": 2.411}, {"member": "SiCl3(NCO) (X = NCO, isocyanato)", "PBE0-D3(BJ)": 1.68}, {"member": "SiCl3(NH2) (X = NH2, amido)", "PBE0-D3(BJ)": 1.683}, {"member": "SiCl3(NHMe) (X = NHMe, methylamido)", "PBE0-D3(BJ)": 1.68}, {"member": "SiCl3(NHEt) (X = NHEt, ethylamido)", "PBE0-D3(BJ)": 1.676}, {"member": "SiCl3(NHiPr) (X = NHiPr, isopropylamido)", "PBE0-D3(BJ)": 1.673}, {"member": "SiCl3(NHtBu) (X = NHtBu, tert-butylamido)", "PBE0-D3(BJ)": 1.68}, {"member": "SiCl3(NMe2) (X = NMe2, dimethylamido)", "PBE0-D3(BJ)": 1.685}, {"member": "SiCl3(NEtMe) (X = NEtMe, ethylmethylamido)", "PBE0-D3(BJ)": 1.684}, {"member": "SiCl3(NEt2) (X = NEt2, diethylamido)", "PBE0-D3(BJ)": 1.681}, {"member": "SiCl3(NiPr2) (X = NiPr2, diisopropylamido)", "PBE0-D3(BJ)": 1.68}, {"member": "SiCl3(NC4H8) (X = NC4H8, pyrrolidino)", "PBE0-D3(BJ)": 1.676}, {"member": "SiCl3(NSi2H6) (X = NSi2H6, disilylamido)", "PBE0-D3(BJ)": 1.691}, {"member": "SiCl3(hmds) (X = hmds, bis(trimethylsilyl)amido)", "PBE0-D3(BJ)": 1.688}, {"member": "SiCl3(OH) (X = OH, hydroxo)", "PBE0-D3(BJ)": 1.616}, {"member": "SiCl3(OMe) (X = OMe, methoxo)", "PBE0-D3(BJ)": 1.607}, {"member": "SiCl3(OiPr) (X = OiPr, isopropoxo)", "PBE0-D3(BJ)": 1.604}, {"member": "SiCl3(OtBu) (X = OtBu, tert-butoxo)", "PBE0-D3(BJ)": 1.596}, {"member": "SiCl3(OCH2CF3) (X = OCH2CF3, 2,2,2-trifluoroethoxo)", "PBE0-D3(BJ)": 1.616}, {"member": "SiCl3(OPh) (X = OPh, phenoxo)", "PBE0-D3(BJ)": 1.618}, {"member": "SiCl3(OSiH3) (X = OSiH3, siloxo)", "PBE0-D3(BJ)": 1.598}, {"member": "SiCl3(OSiMe3) (X = OSiMe3, trimethylsiloxo)", "PBE0-D3(BJ)": 1.59}, {"member": "SiCl3(SH) (X = SH, sulfanyl)", "PBE0-D3(BJ)": 2.105}, {"member": "SiCl3(StBu) (X = StBu, tert-butanethiolato)", "PBE0-D3(BJ)": 2.092}]}]}